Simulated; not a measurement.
{"formula": "YScIn2Te4", "space_group": "P2/m", "property": "Bader charges", "method": {"name": "r²SCAN+rVV10, with Bader's analysis of the density", "program": "our DFT code", "known_error": "In our tests on over 100 crystals, our DFT code's and VASP's mean charges of an element differed by 0.01 e in the median, and by about 0.3 e at most, in perchlorates, where our DFT code's match a calculation with all the electrons."}, "notes": ["A Bader charge is not an oxidation state: in a salt it's usually smaller, and in an alloy it also counts how the atoms share the space.", "Our own script averages the atoms' charges, and gives any maximum of the density on a bond between two like atoms of a non-metal or metalloid to those atoms.", "Electrons between the atoms, as in an electride, count as an atom's unless the density has a maximum there.", "The values leave out spin–orbit coupling."], "caution": "The crystal's structure or ground state is in some doubt; see the notes after the results.", "structure": {"cell": {"a": 7.435, "b": 4.287, "c": 8.314, "beta": 107.25}, "sites": [["Y", "1a", 0, 0, 0], ["Sc", "1e", 0.5, 0.5, 0], ["In", "1f", 0, 0.5, 0.5], ["In", "1g", 0.5, 0, 0.5], ["Te", "2m", 0.2725, 0, 0.786], ["Te", "2n", 0.2504, 0.5, 0.2202]], "relaxed_in": "r²SCAN+rVV10", "starting_structure": "a calculated one from the Alexandria database"}, "values": {"mean_charges_e": {"Y": 1.81, "Sc": 1.67, "In": 0.57, "Te": -1.16}, "mean_basin_volumes_Å3": {"Y": 16.4, "Sc": 12.4, "In": 28.7, "Te": 41.7}}, "ground_state": {"method": "r²SCAN+rVV10", "program": "our DFT code", "energy_above_hull_meV_per_atom": 27, "magnetic_order": "none"}, "notes_on_the_results": {"notes": ["The remaining notes are on the crystal's structure and ground state.", "The ground state's bands, in r²SCAN+rVV10, touch or overlap only slightly, and that functional can close a real gap."]}, "run_times": {"this_property": ["Our DFT code, r²SCAN+rVV10 single point with Bader charges (8 atoms, 336 k-points): 15 s on 16 vCPUs (AMD EPYC)."]}}